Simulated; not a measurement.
{"material": "amorphous As₂₉Ge₂₁Se₅₀", "family": "infrared chalcogenide glasses", "design": {"base": "Se", "second": "Ge", "second_percent": 21, "third": "As", "third_percent": 29, "fourth": null, "fourth_percent": 0}, "nominal_atomic_percent": {"As": 29.0, "Ge": 21.0, "Se": 50.0}, "method": "One cell of this glass, which learned potentials quenched from the melt and DFT then relaxed. One cell's values scatter about the glass's. The melts were cooled under a load, which was chosen to bring six trial glasses near their measured densities. So fast a quench leaves more disorder than a real glass has, and the composition may really crystallise or unmix. VASP then calculated the cells in r²SCAN+rVV10 at one k-point, without spin. A cell counts as relaxed if no force is over 0.15 eV/Å. A learned potential proposes how the ions follow a strain or a field, and directions in which it slides are pinned. That can leave one cell's modulus a fifth too high. The moduli are Voigt's averages, an upper bound. Neighbours are counted within 0.4 Å of the sum of their covalent radii but not across four-membered rings, and their means are over the atoms. The mean bond length averages each kind of bond's median. The formation energy is from the elements' crystals and molecules, whose runs had their own cutoff and k-meshes, with no correction. The electrons' responses are plain r²SCAN's. The spectrum is of independent electrons on a finer mesh, with the empty bands raised by HSE06's shift. Tauc's line is fitted where α is 100,000 to 400,000 per cm. The index is at 1550 nm, from that spectrum alone. The index leaves out the defects' absorption, below the Tauc gap or under 0.25 eV in r²SCAN. A nearly gapless cell's index can be a fifth from the others'.", "check_against_measurements": {"summary": "Against measurements on chalcogenide films and glasses, this method's mean error, and its root-mean-square error in a change, were: density 3% low and 4% (32 cases, and 1 with no value); Young's modulus 14% low and 20% (32 cases); index 7% high and 11% (18 cases); dielectric constant κ 4% high and 24% (8 cases, and 2 with no value); Tauc gap 22% low and 29% (27 cases). Over amorphous materials of all sorts, they were 1% high and 2% for 50 bond lengths, and 1% high and 13% for 53 coordination numbers. Between like materials the Tauc gap did no better than predicting no change. There were too few cases to judge dielectric constant κ. No formation energy or thermal conductivity was compared.", "properties": {"density": {"bar": "met", "least_change_taken_as_resolved": "10%"}, "Young's modulus": {"bar": "missed, with an error in a change of 20%, against a bar of 13% and 44% for predicting no change", "least_change_taken_as_resolved": "22%"}, "refractive index": {"bar": "missed, with an error in a change of 11%, against a bar of 3.5% and 22% for predicting no change", "least_change_taken_as_resolved": "13%"}, "mean bond length": {"bar": "missed, with an error in a change of 2.7% among films, against a bar of 2% and 22% for predicting no change", "least_change_taken_as_resolved": "4%"}, "mean coordination number": {"bar": "missed, with an error in a change of 13% (15% among films), against a bar of 10% and 69% for predicting no change", "least_change_taken_as_resolved": "17%"}}, "failed": {"Tauc gap, between like materials": "an error in a change of 29%, against a bar of 9% and 24% for predicting no change"}}, "atoms_in_the_cell": {"As": 28, "Ge": 21, "Se": 49}, "density_g_per_cm3": 4.482, "youngs_modulus_gpa": 21.187, "mean_coordination": 2.694, "mean_bond_length_angstrom": 2.424, "formation_energy_ev_per_atom": -0.1, "static_dielectric_constant": 10.481, "refractive_index": 2.83, "tauc_gap_ev": 1.531, "bulk_modulus_gpa": 17.056, "shear_modulus_gpa": 8.193, "electronic_dielectric_constant": 7.588, "hse06_gap_between_levels_at_gamma_ev": 1.766, "failures": [], "structure_from_the_learned_potential": {"cubic_cell_side_angstrom": 14.022, "positions_angstrom": {"As": [[9.974, 12.053, 2.011], [4.867, 4.374, 12.193], [11.972, 6.479, 4.138], [0.542, 13.921, 3.13], [4.989, 0.636, 9.227], [13.567, 12.198, 6.44], [10.728, 0.422, 1.801], [3.624, 2.724, 13.535], [12.08, 7.779, 2.0], [4.778, 11.051, 5.25], [1.144, 10.345, 6.025], [8.568, 1.605, 2.034], [7.012, 13.902, 2.861], [12.744, 4.23, 3.473], [0.471, 8.327, 7.363], [3.531, 0.988, 4.94], [1.968, 3.934, 8.564], [1.615, 9.0, 13.09], [2.305, 4.703, 0.242], [5.246, 10.918, 9.457], [7.0, 13.836, 7.982], [7.319, 12.376, 9.975], [7.701, 12.373, 1.039], [12.39, 2.639, 7.955], [0.595, 10.678, 2.102], [9.958, 8.975, 10.414], [11.806, 8.305, 12.003], [4.498, 5.955, 0.048]], "Ge": [[12.117, 1.965, 12.483], [6.554, 8.312, 6.783], [9.88, 4.749, 9.485], [9.113, 2.898, 4.07], [10.765, 11.231, 9.601], [11.778, 10.511, 6.513], [5.282, 12.235, 7.337], [7.047, 10.765, 4.325], [10.277, 9.303, 13.616], [12.782, 13.523, 10.227], [3.006, 11.038, 12.691], [4.16, 4.27, 3.482], [13.868, 9.479, 4.141], [2.633, 6.914, 9.567], [12.245, 4.317, 1.052], [6.494, 5.762, 1.895], [3.919, 8.004, 12.698], [10.752, 6.074, 12.095], [7.229, 2.371, 10.729], [1.895, 13.881, 12.115], [8.297, 4.954, 6.177]], "Se": [[0.281, 7.13, 4.301], [3.45, 13.979, 7.234], [11.432, 2.646, 4.658], [2.56, 12.173, 10.583], [13.301, 6.366, 0.472], [2.864, 12.995, 0.055], [2.194, 9.001, 1.407], [10.306, 5.522, 7.275], [4.334, 8.916, 6.179], [2.984, 5.832, 7.484], [6.7, 0.147, 11.558], [4.128, 3.204, 5.649], [12.051, 5.002, 10.373], [11.303, 11.347, 0.12], [4.711, 7.416, 10.511], [13.602, 2.553, 0.321], [8.404, 9.577, 12.173], [12.753, 12.825, 4.209], [5.146, 10.063, 12.994], [2.137, 12.104, 3.344], [1.48, 8.955, 9.512], [13.949, 4.24, 7.242], [9.35, 2.43, 9.675], [7.922, 2.614, 6.117], [11.474, 9.712, 4.311], [1.998, 4.064, 2.543], [5.745, 3.35, 1.996], [1.526, 5.12, 10.665], [6.466, 5.974, 7.281], [10.224, 4.412, 13.778], [9.851, 11.484, 7.378], [13.187, 11.309, 9.529], [7.035, 3.473, 12.8], [4.911, 6.468, 3.662], [13.957, 1.099, 8.859], [8.107, 8.751, 5.059], [7.141, 9.583, 8.724], [2.404, 2.051, 11.503], [13.541, 13.645, 12.495], [8.23, 12.824, 4.66], [5.524, 2.98, 9.135], [8.765, 5.296, 3.842], [12.154, 8.541, 7.809], [9.738, 7.897, 1.413], [10.427, 13.471, 10.395], [6.672, 10.442, 2.0], [1.186, 1.347, 4.961], [10.289, 0.68, 13.5], [8.626, 6.158, 10.892]]}}, "structure_relaxed_by_dft": {"cubic_cell_side_angstrom": 14.054, "positions_angstrom": {"As": [[9.779, 12.041, 1.943], [4.941, 4.37, 12.339], [11.875, 6.592, 4.005], [0.365, 13.992, 3.195], [5.385, 1.111, 9.553], [13.553, 12.226, 6.525], [10.661, 0.35, 1.795], [3.672, 2.741, 13.722], [11.995, 7.831, 1.831], [4.822, 11.233, 5.326], [1.115, 10.414, 6.005], [8.525, 1.627, 2.042], [6.903, 14.016, 2.886], [12.715, 4.346, 3.399], [0.473, 8.333, 7.323], [3.457, 0.845, 5.076], [1.853, 3.801, 8.672], [1.629, 9.043, 13.147], [2.292, 4.716, 0.325], [5.109, 10.969, 9.389], [7.109, 13.889, 8.218], [7.092, 12.407, 10.225], [7.521, 12.489, 1.012], [12.629, 1.903, 7.584], [0.577, 10.746, 2.082], [9.856, 8.879, 10.263], [11.674, 8.3, 11.902], [4.431, 6.003, 0.117]], "Ge": [[12.227, 1.972, 12.541], [6.542, 8.423, 6.801], [10.583, 4.661, 8.99], [9.043, 2.965, 4.063], [10.688, 11.173, 9.591], [11.755, 10.547, 6.505], [5.227, 12.498, 7.42], [7.03, 10.848, 4.336], [10.083, 9.213, 13.517], [12.752, 13.39, 10.454], [3.013, 11.062, 12.716], [4.129, 4.216, 3.662], [13.866, 9.531, 4.12], [2.655, 6.846, 9.576], [12.403, 4.35, 0.955], [6.468, 5.695, 1.999], [3.913, 7.999, 12.723], [10.895, 5.951, 11.877], [8.136, 2.837, 11.101], [1.896, 13.911, 12.249], [8.29, 5.06, 6.198]], "Se": [[0.183, 7.173, 4.199], [3.216, 13.9, 7.256], [11.396, 2.71, 4.495], [2.541, 12.256, 10.65], [13.353, 6.455, 0.377], [2.87, 12.949, 0.122], [2.266, 9.147, 1.438], [10.414, 5.82, 6.947], [4.324, 9.084, 6.216], [2.846, 5.686, 7.516], [6.349, 0.207, 11.622], [4.046, 3.094, 5.799], [12.494, 5.284, 10.211], [11.002, 11.33, 14.026], [4.731, 7.405, 10.539], [13.665, 2.45, 0.44], [8.238, 9.309, 12.005], [12.621, 12.962, 4.366], [5.149, 10.071, 12.978], [1.988, 12.197, 3.431], [1.547, 8.924, 9.425], [13.828, 4.024, 7.385], [10.546, 2.305, 8.826], [7.885, 2.723, 6.143], [11.471, 9.81, 4.269], [1.973, 4.181, 2.656], [5.669, 3.303, 2.127], [1.658, 5.07, 10.784], [6.531, 6.104, 7.405], [10.457, 4.299, 13.585], [9.844, 11.579, 7.361], [13.111, 11.186, 9.688], [7.059, 3.648, 13.162], [4.916, 6.411, 3.839], [14.047, 1.015, 9.366], [8.089, 8.828, 5.048], [7.106, 9.765, 8.687], [2.47, 2.045, 11.681], [13.567, 13.612, 12.702], [8.189, 12.932, 4.655], [6.299, 3.323, 9.451], [8.679, 5.369, 3.826], [12.197, 8.582, 7.805], [9.656, 7.731, 1.261], [10.374, 13.344, 10.568], [6.541, 10.543, 2.013], [1.131, 1.402, 4.945], [10.27, 0.769, 13.536], [8.884, 5.452, 10.512]]}}, "run_times": ["melt and quench on a learned NEP in LAMMPS, and an anneal on PET-MAD-S 1.6, 6 runs (98 to 102 atoms): 1,359 to 1,434 s each on 4 vCPUs (AMD EPYC).", "r²SCAN+rVV10 relaxation in VASP, 6 runs (98 to 102 atoms): 789 to 2,566 s each on 16 vCPUs (AMD EPYC).", "r²SCAN response to a field in VASP, 4 runs (98 to 102 atoms): 1,369 to 3,013 s each on 16 vCPUs (AMD EPYC).", "r²SCAN+rVV10 force constants in VASP, 4 runs (98 to 102 atoms): 448 to 794 s each on 16 vCPUs (AMD EPYC).", "r²SCAN+rVV10 elastic constants in VASP, 6 runs (98 to 102 atoms): 597 to 2,359 s each on 16 vCPUs (AMD EPYC, Intel Xeon).", "HSE06 levels in VASP, 4 runs (98 to 102 atoms): 127 to 319 s each on 16 vCPUs (AMD EPYC, Intel Xeon).", "r²SCAN optical spectrum in VASP, 4 runs (98 to 102 atoms): 424 to 1,058 s each on 16 vCPUs (AMD EPYC)."]}